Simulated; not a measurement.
{"property": "core-level binding energies and their shifts (XPS)", "surface": "bare Si₀.₅Ge₀.₅(100), with buckled dimers (p(2×2))", "species": "SiHMe3 (trimethylsilane), adsorbed whole. 1 of its H is bonded to 1 Si of the surface.", "structure_from": "r²SCAN+rVV10 in our DFT code relaxed it, after a search with a learned potential. It's the lowest structure found in which the adsorbate stays whole, and its reactions, which may lead lower, weren't searched for. In that functional it lies at -0.88 eV from the clean slab and the free adsorbate.", "series": ["Core levels after adsorption of trimethylsilyl compounds, Me3SiX, on bare Si₀.₅Ge₀.₅(100), with buckled dimers (p(2×2)), changing the group X", "Core levels after adsorption of the methylsilanes on bare Si₀.₅Ge₀.₅(100), with buckled dimers (p(2×2)), changing the number of methyl groups", "Core levels after adsorption of SiHMe3 on the bare (100) faces of group IV, changing the crystal", "Core levels after adsorption of SiHMe3 on Si₀.₅Ge₀.₅(100), changing how the surface is ended"], "slab": "The slab was cut from the bulk crystal, with 7 atomic layers and an H-capped back. The lowest 2 layers and their H are held. Here its cell has 29 Si, 28 Ge, 26 H and 3 C in all, on 1.22 nm², which makes 0.82 of the added species per nm². The alloy is one random arrangement, with each layer half Ge and every dimer Si–Ge, whereas Ge gathers at a real face.", "definition": "A binding energy is the energy that takes one electron out of that atom's core shell, with the other electrons relaxed and the nuclei held, as in the main line of an X-ray photoelectron spectrum (XPS). It counts from the clean face's vacuum level, with the substrate's own lines held where they are on the clean face, as spectra are aligned in practice. A measured spectrum counts from the sample's Fermi level, and so lies several eV lower, so it's the distances between the lines here, the substrate's included, that compare with one. A shift is this line less the other, so that a positive one is a higher binding energy. Its initial-state part is the change in the depth of the shell's Kohn–Sham level without a hole, and its final-state part is the rest, which is negative where the hole is better screened. Satellites, multiplets and vibrations are left out.", "method": "Plane-wave PAW DFT in VASP 6.6.1, in r²SCAN, HSE06 and PBEsol, all on that one structure, with a cutoff of 450 eV, real-space projectors, Gaussian smearing of 0.05 eV, a shifted 2×2 mesh, and the Coulomb kernel cut off across the vacuum. The PAW files are Si_GW, Ge_d, H and C. Each energy is the difference of two self-consistent total energies, with and without the hole (ΔSCF). The hole is spherical and has no spin, and the rest of the core is frozen. The runs have no spin. The electron leaves the slab. Our own classical correction turns the thin slab, with a hole in every cell, into a thick solid with one hole. It treats the hole as a charge in a layered dielectric (after Komsa and Pasquarello, Phys. Rev. Lett. 110, 095505, 2013), whose permittivity is the slab's own answer to a field in r²SCAN. With a hole the bands' fillings are held, with few or no empty bands, so VASP's warnings of too few bands and of their order are expected. The energy is minimised until a step gains under 3 meV, or for at most 16 steps (twice, if those still gain over 30), in PBEsol from the ground state's orbitals, and then in each other functional from the last one's. That aims at the state which grows out of the ground state, though where the hole pulls an empty level down, electrons can drift into it. Ge's 3d shell is in the valence, so a hole in its 3p shell stands in for one in 3d. HSE06 took one point of that mesh, plus r²SCAN's change from there to the whole mesh. Charges are Bader's, from critic2, and count the hole's own. They're only a rough guide to a shift, since a hole makes its atom's basin swell, and the border between two atoms of one element moves easily. So a species' gain of Bader electrons overstates what the hole draws from the slab, most of all where its atom is bonded to the surface. A bond here is a distance within about 0.4 Å of the sum of two covalent radii.", "scale": "The calculation gives only differences, so each functional is made to match one measured line of each element, which no shift depends on: Si 2p3/2 at 107.1 eV in SiH4 gas (our estimate from the 107.3 eV that Ozaki et al., 2016 give for Si 2p, which we take for the doublet's centre); C 1s at 290.84 eV in CH4 gas (as given by Wang and Chong, 2025); Ge 3d5/2 at 36.85 eV in GeH4 gas (our estimate from the unresolved doublet's 36.9 eV in Perry and Jolly, 1973, on a later calibration).", "known_errors": "Our lab check was on bare and ended faces of Si, Ge, diamond and SiC, small organic molecules on Si and Ge, and bare III–V faces. r²SCAN missed 31 measured shifts between two lines of one element in one sample by 0.12 eV on average, or 25% of their mean size (HSE06 by 0.12 eV and PBEsol by 0.14 eV), and by 0.6 at most, and had the right sign in 24 of the 25 of 0.2 eV or more. It missed 6 distances between lines of unlike elements by 0.17 eV on average, or 0.06% (HSE06 by 0.16 eV and PBEsol by 0.24 eV), and by 0.3 at most. In a change of those from one species or surface to another it missed by 0.23 eV, or 25% of the changes' mean size. That met our own marks. It had no case like this one, with such a species on this sort of substrate, so these values' errors may be larger. On the molecules by which we chose the PAW files, r²SCAN's shifts differed on average from those of all-electron PySCF, whose whole core relaxes, by 0.18 eV for Si (7%; 6 molecules; 0.11 eV in the final-state part alone), 0.05 eV for C (1%; 10 molecules; 0.03 eV in the final-state part alone) and 0.04 eV for Ge (1%; 5 molecules; 0.10 eV in the final-state part alone). In tests on a few insulators and semiconductors, a line moved by 0.03 eV on average and 0.16 at most with the holes twice as far apart, at the same coverage (21 holes, in PBEsol); by 0.03 eV on average and 0.10 at most with a thicker slab (9 holes, in PBEsol); by 0.01 eV on average and 0.08 at most with a finer k-mesh (15 holes, in PBEsol); by 0.03 eV on average and 0.13 at most with a cutoff of 600 eV and exact projectors (9 holes, in r²SCAN). Between our thin slabs of one compound, the distance of the substrate's own lines from each other varies by up to about 0.4 eV (0.7 in SrTiO₃). No shift of a surface species from a free molecule was checked against measurements, and such a one also has the error of the face's vacuum level. The lines are for this coverage, and include the field of the species in the other cells. In three PBEsol tests outside metals, a quarter of the coverage moved a line by 0.14 to 0.37 eV, or 14 to 27% of the species' change to the vacuum level. A line also depends on its structure: bonds 0.02 Å shorter moved one molecule's Hf 4f by 0.22 eV.", "substrate": {"about": "Its own lines are of a hole on one atom near the clean slab's middle, which is only 4 Å under its outermost atoms, moved by their initial-state shifts to the mean of that element's atoms there.", "binding_energy_eV": {"Si 2p3/2": {"r²SCAN": 104.21, "HSE06": 104.23, "PBEsol": 104.29}, "Ge 3d5/2": {"r²SCAN": 33.92, "HSE06": 33.94, "PBEsol": 33.93}}, "standard_deviation_of_those_atoms'_levels_in_r²SCAN_eV": {"Si": 0.13, "Ge": 0.08}, "electronic_permittivity_in_the_slab's_middle_in_r²SCAN": 14.2, "change_of_the_vacuum_level_from_the_clean_face's_in_r²SCAN_eV": -0.93}, "lines": [{"line": "Si 2p3/2", "atom": "Si1", "which_is": "Si in SiHMe3, bonded to H and 3 C", "atoms_like_it_with_itself": 1, "bond_lengths_ang": {"H": [1.58], "C": [1.85, 1.85, 1.85]}, "height_over_the_clean_face's_outermost_heavy_atom_ang": 2.2, "doubt": "Its energy was slow to settle, probably as electrons drifted into a level that the hole pulls down. So every functional's value may include some or all of that transfer, and a measured line may be split, or lie higher. ", "binding_energy_eV": {"r²SCAN": 105.83, "HSE06": 105.91, "PBEsol": 105.7}, "shifts": [{"from": "the substrate's own line", "eV": {"r²SCAN": 1.62, "HSE06": 1.68, "PBEsol": 1.4}, "initial-state_part_in_r²SCAN_eV": 0.51, "final-state_part_in_r²SCAN_eV": 1.11}, {"from": "free SiHMe3's Si bonded to H and 3 C", "eV": {"r²SCAN": -0.14, "HSE06": -0.08, "PBEsol": -0.3}, "initial-state_part_in_r²SCAN_eV": 2.04, "final-state_part_in_r²SCAN_eV": -2.18}], "in_r²SCAN": {"bader_charge_without_and_with_the_hole_e": [2.72, 1.68], "species'_gain_of_bader_electrons_with_the_hole": 0.29, "correction_for_the_hole's_images_already_included_eV": 2.73}}, {"line": "C 1s", "atom": "C2", "which_is": "C in SiHMe3, bonded to 3 H and Si", "atoms_like_it_with_itself": 3, "bond_lengths_ang": {"H": [1.09, 1.09, 1.09], "Si": [1.85]}, "height_over_the_clean_face's_outermost_heavy_atom_ang": 2.3, "binding_energy_eV": {"r²SCAN": 289.45, "HSE06": 289.46, "PBEsol": 289.41}, "shifts": [{"from": "free SiHMe3's C bonded to 3 H and Si", "eV": {"r²SCAN": -0.47, "HSE06": -0.48, "PBEsol": -0.58}, "initial-state_part_in_r²SCAN_eV": 1.27, "final-state_part_in_r²SCAN_eV": -1.74}], "in_r²SCAN": {"bader_charge_without_and_with_the_hole_e": [-0.84, -1.46], "species'_gain_of_bader_electrons_with_the_hole": 0.16, "range_of_the_like_atoms'_initial-state_shifts_from_this_one_eV": [-0.02, 0.11], "correction_for_the_hole's_images_already_included_eV": 2.85}}, {"line": "Si 2p3/2", "atom": "Si3", "which_is": "surface Si bonded to H, 2 Si and Ge", "atoms_like_it_with_itself": 1, "bond_lengths_ang": {"H": [1.69], "Si": [2.35, 2.35], "Ge": [2.51]}, "height_over_the_clean_face's_outermost_heavy_atom_ang": -0.7, "binding_energy_eV": {"r²SCAN": 104.71, "HSE06": 104.82, "PBEsol": 104.73}, "shifts": [{"from": "the substrate's own line", "eV": {"r²SCAN": 0.5, "HSE06": 0.6, "PBEsol": 0.44}, "initial-state_part_in_r²SCAN_eV": 0.45, "final-state_part_in_r²SCAN_eV": 0.05}], "in_r²SCAN": {"bader_charge_without_and_with_the_hole_e": [0.11, -0.69], "correction_for_the_hole's_images_already_included_eV": 2.32}}], "agreement_of_the_functionals": {"shifts_whose_sign_they_agree_on": 3, "shifts_whose_sign_they_disagree_on": 0, "other_shifts_within_0.1_eV_of_zero_in_one_or_more": 1, "their_mean_span": "0.19 eV, or 28% of the shifts' mean size"}, "clean_face's_top_atoms'_binding_energies_in_r²SCAN_eV": ["Si bonded to 3 Ge, 0.9 Å deep: 104.36", "Si bonded to Si and 2 Ge, 0.9 Å deep: 104.31", "Si bonded to 2 Si and Ge, 0.9 Å deep: 104.28", "Si bonded to Si and 3 Ge, 1.6 Å deep: 104.17"], "structure": {"about": "In Å, with z along the outward normal. The atoms with lines are numbered, and the rest of the species and the slab's nearest atoms follow.", "cell_ang": [[11.067, 0.0, 0.0], [0.0, 11.067, 0.0], [0.0, 0.0, 24.0]], "atoms": ["Si1 0.00 0.00 0.00", "C2 0.36 1.81 0.13", "Si3 0.98 -1.05 -2.93", "H 0.52 -0.38 -1.44", "H 1.44 2.01 0.12", "H -0.06 2.20 1.07", "H -0.10 2.36 -0.69", "C 1.02 -1.08 1.11", "H 2.08 -0.88 0.98", "H 0.84 -2.14 0.90", "H 0.76 -0.90 2.15", "C -1.80 -0.41 -0.03", "H -1.97 -1.48 -0.17", "H -2.26 -0.11 0.92", "H -2.32 0.13 -0.83", "Si -1.00 -2.00 -3.78", "Si 1.89 0.88 -3.91", "Ge 2.79 -2.64 -2.21", "Ge -1.99 -3.68 -2.28", "Ge -2.80 2.89 -2.22", "Ge 3.52 1.75 -2.24", "Ge 0.34 -3.21 -5.36", "Si 3.13 -0.47 -5.38", "Ge -3.70 1.08 -3.71", "Ge 1.83 -4.41 -3.72"]}, "run_times": ["the ground state of a slab in VASP, in PBEsol and then r²SCAN, with its answer to a field (86 atoms): 838 s on 16 vCPUs (AMD EPYC).", "the ground state of a slab in VASP, in PBEsol and then r²SCAN and then HSE06 (86 atoms): 1,157 s on 16 vCPUs (AMD EPYC).", "a core hole of a slab in VASP, in PBEsol and then r²SCAN, 3 runs (86 atoms): 393 to 609 s each on 16 vCPUs (AMD EPYC, Intel Xeon).", "a core hole of a slab in VASP, in PBEsol and then r²SCAN and then HSE06, 3 runs (86 atoms): 847 to 1,168 s each on 16 vCPUs (AMD EPYC, Intel Xeon)."]}